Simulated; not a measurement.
{"formula": "Sc3Pd2Ag4", "space_group": "C2/c", "property": "plasma frequency and Fermi velocity", "method": {"name": "r²SCAN", "program": "The DFT code and BoltzTraP2 26.3.1", "known_error": "In our tests on 28 metals, its plasma frequencies missed the measured ones by 13% in the median and were mostly too high, most of all in the magnets Fe and FeSn, at 1.7 and 2.6 times the measured."}, "notes": ["BoltzTraP2 interpolated the bands from 1376 irreducible k-points. The sums over the Fermi surface are at 300 K, without spin–orbit coupling. The plasma frequency is Drude's, unscreened. All electrons are taken to have one mean free path λ, which isn't calculated. Correlations that make electrons heavier are left out."], "structure": {"cell": {"a": 13.384, "b": 9.719, "c": 5.023, "beta": 99.54}, "sites": [["Sc", "4e", 0, 0.1122, 0.25], ["Sc", "8f", 0.1676, 0.3673, 0.0764], ["Pd", "8f", 0.1112, 0.1294, 0.8184], ["Ag", "8f", 0.055, 0.3727, 0.5261], ["Ag", "8f", 0.2216, 0.1188, 0.3752]], "relaxed_in": "r²SCAN", "starting_structure": "a calculated one from the Alexandria database"}, "values": {"plasma_frequency_eV": 2.65, "rms_fermi_velocity_1e5_m_per_s": 3.06, "resistivity_times_mean_free_path_1e-16_ohm_m2": 24.1, "lowest_plasma_frequency_eV": 2.39, "highest_plasma_frequency_eV": 2.8, "resistivity_times_mean_free_path_along_best_axis_1e-16_ohm_m2": 20.6, "resistivity_times_mean_free_path_along_worst_axis_1e-16_ohm_m2": 30.2}, "ground_state": {"method": "r²SCAN", "program": "dft", "energy_above_hull_meV_per_atom": 68, "magnetic_order": "none"}, "notes_on_the_results": {"notes": ["The plasma frequency is 2.80 eV at 32° from [101], 2.73 along b and 2.39 at 17° from [10−1], with a root mean square of 2.65. On their own k-mesh, these sums have 0.51 states per eV and atom at the Fermi level.", "The resistivity times λ is 20.6 × 10⁻¹⁶ Ω m² along b, 23.5 at 30° from the normal to the ab plane and 30.2 at 11° from [10−1], with a harmonic mean of 24.1."]}, "run_times": {"this_property": ["r²SCAN single point with band energies, 8 runs (18 atoms, 147 k-points): from 39 s (bands at 201 k-points) to 3.8 min (bands at 688 k-points) on 16 vCPUs (Intel Xeon), summing to 15 min.", "BoltzTraP2, band interpolation and Boltzmann transport, 4 runs (18 atoms): from 3 s (9 bands, 468 irreducible k-points) to 9 s (8 bands, 1,376 irreducible k-points) on 4 vCPUs (AMD EPYC), summing to 21 s.", "Together these used 4.0 vCPU-hours."]}}